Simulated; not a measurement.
{"film": "amorphous In–Ga oxide (In:Ga = 1:2)", "defect": "one H in an oxygen vacancy", "method": "Plane-wave PAW DFT in VASP 6.6.1, with the potentials In_d, Ga_d_GW, Zn, O and H, at 450 eV, in a periodic amorphous cell of about 72 metal atoms, made self-consistent at the one k-point (¼, ¼, ¼). Each run begins with a rough one in PBEsol, which in a charged cell gives a BRMIX warning, as it starts from neutral atoms. Every run is a single point at a structure that r²SCAN relaxed in our DFT code, in a cell that a learned potential had quenched. A defect's structure is a minimum from a search about one site. It needn't be the lowest there, nor its charge the stable one. The cell has one defect for about 100 O, and a uniform background cancels any charge. Its O are matched to the perfect film's by the least movement, which also names any vacant site, and a distance from the defect is from the nearest of that site and its H. r²SCAN and LAK are meta-GGAs, and HSE06 is a screened hybrid. A shift is a core electron's binding energy, as XPS sees it, less its element's mean in the perfect cell. An initial-state shift has no hole, and is that of the depth of r²SCAN's 1s level, for the metals too. A shift with the hole comes from the cost in total energy of taking an electron from one atom's O 1s, In 3d, Ga 2p or Zn 2p shell and out of the cell, while the valence electrons relax, without spin, and the atoms and the other core electrons are held. That cost less the 1s level's depth is set against its mean over eight O, or two atoms of that metal, drawn at random from the perfect cell, and the difference is added to the initial-state shift. A defect's cell is aligned with the perfect one on the levels of the half of the atoms that lie furthest from the defect. The atoms described are any hydroxyl's O, the nearest metal to any H on metal and, where electrons are trapped, the nearby metal or pair of metals whose spheres gain most s electrons in r²SCAN. Beside an H, those must also match the metals that hold the electrons in our DFT code. If that leaves no O or no metal, the most changed one is added, which is that within 4 Å whose 1s level the defect moves most, up or down. In, Ga and Zn count as bonded to O within 2.65, 2.35 and 2.5 Å, and to H within 2.45, 2.2 and 2.25, and H to O within 1.3.", "film's_making": "The film is modelled by 8 cubic, periodic and stoichiometric cells of 180 atoms, with no surface and no hydrogen of their own. A learned potential cooled each from a melt, at 10 K/ps from 1,900 to 700 K, at no pressure. r²SCAN relaxed the cells to zero pressure, though a cube keeps a shear stress of about 1 GPa, and aged them: it put a vacancy (neutral, and +2) or a proton at each O, or a hydride beside each metal atom, relaxed, undid that and relaxed again, and kept any form that was over 0.04 eV lower with no O–O or metal–metal bond. A wider search can still find lower ones. A sputtered or ALD film isn't made so, and its structure may differ.", "known_errors": "An initial-state shift can have the wrong sign beside a defect: in our first 450 or so defects, r²SCAN's hole added 0.4 to 1.0 eV at a hydroxyl, and took 0.3 to 1.0 eV from a metal with trapped electrons, 0.2 ± 0.1 from a hydride's metal and 0.1 ± 0.2 from an O beside a vacancy. Beside a charged defect that was alone, with no free carriers, the shifts would be roughly 0.2 eV higher for each positive charge and lower for each negative one, which can be 100% of them, and that isn't added. The few drawn atoms leave the zero of the shifts with a hole unsure by about 0.04 eV, or 8% of a shift of 0.5 eV. In five defects' cells, a cutoff of 600 eV or four k-points moved r²SCAN's shifts by at most 0.01 eV, or 2% of their mean size. Between gases, such shifts were within about 5% of those of PySCF with all electrons, though each metal had only two or three gases. No larger cell was tried, and no second code has repeated a film.", "lab_check": "Against hydroxyls' measured O 1s shifts in eight crystalline hydroxides and oxyhydroxides, r²SCAN's were 14% (0.16 eV) off on average, mostly too small, which passes our bar of 25%. LAK's and HSE06's were 12% off. In amorphous InGaZnO₄, ZnGa₂O₄ and ZnAl₂O₄, seven separations of O 1s from a metal's line, less the same in that metal's own oxide, were 92% (0.23 eV) off in r²SCAN, which misses that bar, though the sources themselves scatter by 0.1 to 0.3 eV. The shifts of metal–metal bonds in GaSe and InSe had the right sign and were 33% too small, but are too few for a test. No shift at a vacancy or a hydride was checked.", "series": "XPS shifts: single H atoms in oxygen vacancies in amorphous In–Ga oxide (In:Ga = 1:2)", "cell": {"name": "cell 7, site 89", "atoms_with_no_defect": "In24 Ga48 O108", "side_Å": 13.11, "film's_density_g/cm³": 5.82}, "charge": "+1", "hydrogen_is": "H on metal", "metals_about_the_vacant_site_in_the_perfect_film": "Ga3", "atoms_within_4_Å_of_the_defect_or_described_below,_by_their_numbers_in_this_cell,_xyz_in_Å": "the vacant site: -0.09 0.38 -0.01; H 179: 0.00 0.00 0.00; Ga 70: 1.48 0.20 -0.66; Ga 44: -1.02 -1.03 -0.97; Ga 41: -1.78 1.46 0.86; O 114: -2.21 -0.30 0.45; O 131: 2.00 0.93 1.12; O 73: 0.41 -0.84 -2.32; O 162: -0.63 1.67 2.22; O 119: 1.67 1.63 -1.72; O 125: -1.91 2.33 -0.81; O 76: -0.72 -2.74 -0.38; O 108: -0.26 -1.58 2.44; O 100: 2.47 -1.37 -0.91; In 23: 0.72 0.12 3.11; O 143: -2.17 -0.34 -2.34; In 9: 0.38 -3.26 1.48; Ga 65: -2.96 1.41 -2.09; Ga 69: 1.71 -2.26 -2.61; Ga 37: 2.33 2.71 1.91; O 173: 0.07 4.16 -0.84; Ga 27: -3.30 -1.13 1.69", "about_this_form": ["The film doesn't go back once this defect is undone, so its changes include a lasting rearrangement."], "atoms": [{"line": "O 1s of atom 114", "is": "the most changed O within 4 Å", "neighbours_(and_how_many_O_each_metal_has)": "Ga at 1.84 Å (4 O), Ga at 1.86 Å (4 O), Ga at 1.99 Å (4 O); H at 2.28 Å", "from_the_defect_Å": 2.28, "in_the_perfect_film": "Ga at 1.84 Å (4 O), Ga at 1.89 Å (5 O), Ga at 2.11 Å (5 O)", "moved_from_there_Å": 0.28, "initial-state_shift_in_r²SCAN_eV": 0.57, "of_which_the_change_from_the_perfect_film_eV": 0.81, "shift_with_the_hole_eV": {"r²SCAN": 0.56, "LAK": 0.56, "HSE06": 0.57}}, {"line": "Ga 2p of atom 70", "is": "the nearest metal to an H on metal", "neighbours": "O at 1.79, 1.87, 1.99 and 2.24 Å; H at 1.63 Å; nearest metal Ga at 2.80 Å", "from_the_defect_Å": 1.63, "in_the_perfect_film": "O at 1.82, 1.83, 1.86 and 1.86 Å; nearest metal Ga at 3.13 Å", "moved_from_there_Å": 0.59, "initial-state_shift_in_r²SCAN_eV": 0.32, "of_which_the_change_from_the_perfect_film_eV": 0.51, "shift_with_the_hole_eV": {"r²SCAN": 0.12, "LAK": 0.16, "HSE06": 0.13}}], "other_atoms_within_4_Å": {"columns": "the atom (and its neighbours), its distance from the defect in Å, its initial-state shift in r²SCAN, and the change in that from the perfect film, in eV", "rows": ["Ga 44 (4 O and 1 H, was 5 O) 1.74 0.64 0.55", "Ga 41 (4 O, was 5 O) 2.19 0.33 0.46", "O 131 (In2Ga2, was InGa2) 2.43 0.49 0.32", "O 73 (InGa3, was InGa2) 2.50 0.07 -0.14", "O 162 (InGa2) 2.63 0.17 0.14", "O 119 (InGa2) 2.75 -0.37 -0.33", "O 125 (Ga3) 2.79 0.79 0.59", "O 76 (InGa2) 2.86 0.14 -0.03", "O 108 (In3) 2.92 -0.02 0.28", "O 100 (Ga3, was InGa2) 2.97 0.30 0.28", "In 23 (6 O, was 5 O) 3.19 0.22 -0.03", "O 143 (In2Ga2) 3.21 0.80 -0.10", "In 9 (5 O) 3.60 0.38 0.43", "Ga 65 (4 O) 3.70 0.47 0.08", "Ga 69 (5 O, was 4 O) 3.85 -0.10 -0.26", "Ga 37 (5 O, was 4 O) 3.86 0.47 -0.04", "O 173 (InGa2) 3.87 -0.08 -0.03", "Ga 27 (4 O) 3.87 0.39 0.53"]}, "initial-state_shifts_in_r²SCAN_of_the_cell's_107_O": {"mean_change_from_the_perfect_film_of_the_11_within_4_Å_eV": 0.16, "greatest_eV": {"here": 0.8, "at_the_same_sites_in_the_perfect_film": 1.1}, "number_over_+0.8_eV": {"here": 1, "at_the_same_sites_in_the_perfect_film": 2}}, "rough_addition_to_the_shifts_beside_the_defect_if_it_were_alone,_with_no_background_or_free_carriers,_as_a_point_charge_in_the_film's_calculated_static_permittivity_eV": 0.2, "mean_seconds_for_one_hole_on_16_vCPUs,_with_the_last_two_starting_from_r²SCAN's_orbitals": {"the start in PBEsol": 306, "r²SCAN": 491, "LAK": 568, "HSE06": 2840}, "run_times": ["r²SCAN ground state, with core levels and field gradients, in VASP, 2 runs (180 atoms): 566 s each on 16 vCPUs (AMD EPYC, Intel Xeon).", "single points with a core hole in r²SCAN, then LAK, then HSE06, in VASP, 2 runs (180 atoms): 3,753 to 4,660 s each on 16 vCPUs (AMD EPYC, Intel Xeon).", "LAK ground state, with core levels and field gradients, in VASP (180 atoms): 1,110 s on 16 vCPUs (AMD EPYC).", "HSE06 ground state, with core levels and field gradients, in VASP (180 atoms): 4,350 s on 16 vCPUs (AMD EPYC)."]}